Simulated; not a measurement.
{"formula": "LiCaNiF6", "space_group": "P-31c", "property": "vacancy", "of": {"defect": "Ni vacancy", "charge": 0}, "method": {"name": "r²SCAN+U (U = 2.4 eV on Ni) supercell, relaxed in a fixed cell", "program": "dft", "known_error": ""}, "notes": ["Only the neutral defect was calculated, though in a crystal with a gap a charged one may cost less.", "The remaining notes are on the crystal's structure and ground state.", "In our tests on five chlorides and bromides, the gap in r²SCAN with a U was up to 1.5 eV too narrow. We have tested no fluoride, whose gap may be several eV too narrow.", "r²SCAN+U can choose the wrong magnetic order, or give one to a crystal that really has none."], "caution": "The crystal's structure or ground state is in some doubt; see the notes after the results.", "structure": {"cell": {"a": 5.077, "c": 9.73}, "sites": [["Li", "2c", "1/3", "2/3", 0.25], ["Ca", "2b", 0, 0, 0], ["Ni", "2d", "2/3", "1/3", 0.25], ["F", "12i", 0.0159, 0.3648, 0.6408]], "relaxed_in": "r²SCAN+U (U = 2.4 eV on Ni)", "starting_structure": "a calculated one from the Materials Project"}, "values": {"formation_energy_with_its_atom_put_in_its_element_eV": null, "element_as": null, "change_of_net_moment_muB": null}, "ground_state": {"method": "r²SCAN+U", "program": "dft", "energy_above_hull_meV_per_atom": 23, "magnetic_order": "antiferromagnetic", "kind_of_order_is_decided_in_this_method": false}, "notes_on_the_results": {"notes": ["Its energy isn't settled. It changes how the orbitals are filled over 5.1 Å away, so the supercell has left the crystal's state. In a supercell of 72 atoms that repeats every 10.2 Å, the calculation gave 9.73 eV for the vacancy, against Ni's fitted energy. A lone vacancy's energy in this crystal may be very different, so nothing here counts as a value. A learned potential (PET-OMat) gave DFT its first guess. Two further starting structures for DFT had a new bond between two of the vacancy's anions. Those gave no clearly lower form.", "The remaining notes are on the crystal's structure and ground state.", "Another structure of this formula, one from the Materials Project in space group Cc, which starts out like the crystal and relaxes to a lower minimum that is 2% smaller in volume, lies 10 meV per atom below the crystal.", "The magnetic order is undecided, since the lowest states are too close to rank with confidence.", "The gap depends on the order: in r²SCAN+U and on the same k-points, another state, with a net moment of 3.0 μB per formula unit, has a gap that is 0.05 eV narrower."]}, "run_times": {"this_property": ["The learned potential PET-OMat, relaxations of a supercell with a vacancy (71 atoms, 1 defect position): 65 s on 16 vCPUs (AMD EPYC).", "r²SCAN+U relaxation in a fixed cell, 9 runs (9 k-points, spin-polarised): from 73 s (71 atoms, 4 steps) to 5.7 min (71 atoms, 8 steps) on 16 vCPUs (Intel Xeon), summing to 27 min.", "r²SCAN+U single point, 2 runs (18 atoms, spin-polarised): 25 s (36 k-points) and 63 s (108 k-points) on 4 vCPUs (Intel Xeon).", "r²SCAN+U single point (71 atoms, 3×3×3 k-mesh, spin-polarised): 3.4 min on 16 vCPUs (Intel Xeon).", "Together these used 8.6 vCPU-hours.", "Its runs, timed or not, include those on the perfect crystal, but not any shared ones behind its element's energy."]}}